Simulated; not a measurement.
{"formula": "Rb2PuBr6", "space_group": "Fm-3m", "property": "electric field gradients and quadrupole couplings", "method": {"name": "r²SCAN+U (U = 1 eV on Pu)", "program": "dft", "known_error": "In our tests on 74 crystals, none a known magnet or with a U, 83 quadrupole couplings lay typically 10% from the measured ones, but small ones can be far off, and in four salts with nearly degenerate d orbitals Fe's Mössbauer splittings were mostly 1.6 to 3 times too large."}, "notes": ["The gradients are for atoms at rest. Vzz is the tensor's principal value of largest size. A coupling is the size of eQVzz/h, for the isotope's tabulated quadrupole moment Q (Stone, IAEA, INDC(NDS)-0833, 2021).", "Spin–orbit coupling is left out, which can move the gradients at and beside Pu. In our tests it moved some heavy elements' by next to nothing, and Bi's in Bi₂Se₃ by over half.", "The gradients are those of the magnetic state, whose order, uneven filling of the orbitals or slight distortion can give a site a gradient or an asymmetry that the structure's symmetry forbids. Where it makes a site's atoms differ, the largest is given. An NQR line leaves out the hyperfine field of that order, which would split it.", "The remaining notes are on the crystal's structure and ground state.", "r²SCAN+U can choose the wrong magnetic order, or give one to a crystal that really has none."], "caution": "The crystal's structure or ground state is in some doubt; see the notes after the results.", "structure": {"cell": {"a": 10.987}, "sites": [["Rb", "8c", 0.25, 0.25, 0.25], ["Pu", "4a", 0, 0, 0], ["Br", "24e", 0.2507, 0, 0]], "relaxed_in": "r²SCAN+U (U = 1 eV on Pu)", "starting_structure": "a calculated one from the Alexandria database"}, "values": {"sites": {"Rb": {"Vzz_1e21_V_per_m2": 0.32, "asymmetry": 0.0, "isotope": "87Rb", "quadrupole_coupling_size_MHz": 1.03, "highest_NQR_line_MHz": 0.515}, "Pu": {"Vzz_1e21_V_per_m2": null}, "Br": {"Vzz_1e21_V_per_m2": 8.76, "asymmetry": 0.1, "Vzz_axis": "at 12° to its shortest bond (to Pu)", "isotope": "79Br", "quadrupole_coupling_size_MHz": 65.4, "highest_NQR_line_MHz": 32.8}}}, "ground_state": {"method": "r²SCAN+U", "program": "dft", "energy_above_hull_meV_per_atom": 0, "magnetic_order": "antiferromagnetic"}, "notes_on_the_results": {"notes": ["In 10²¹ V/m², Vzz comes out as −21.4 (asymmetry 0.00) at Pu. That isn't given as a value, since the f shell may be partly filled, and this calculation can't be relied on for which of its orbitals are filled.", "Among the atoms of Br, Vzz lies along 3 different directions.", "By Löwdin's projections, Br's p orbital along the axis of Vzz holds 1.72 electrons, and the two across it 1.84 each on average. These counts move charge from anions to cations, so they compare only between sites with like neighbours, and to about 0.03 electron. In our tests an imbalance of under 0.2 electron followed the gradient poorly.", "The remaining notes are on the crystal's structure and ground state.", "The ground state's moments on plutonium are the spins alone, without the orbital moments that spin–orbit coupling brings. The real moments on plutonium, and their order, may be quite different, or they may vanish.", "The spins lie 7.7 Å or more apart and hardly couple, so they would be paramagnetic at all but the lowest temperatures.", "An order of the f orbitals strains the crystal by up to 1.6% and shifts atoms by up to 0.08 Å, which is averaged out in the structure that is given.", "The electrons with a U may settle in several states, and this is the lowest that a search found in this cell. An order of f orbitals can distort a crystal far more here than it really does."]}, "run_times": {"this_property": ["r²SCAN+U single point with electric field gradients (18 atoms, 64 k-points, spin-polarised): 21 s on 16 vCPUs (AMD EPYC).", "r²SCAN+U single point (18 atoms, 64 k-points, spin-polarised): 51 s on 16 vCPUs (Intel Xeon).", "Together these used 19 vCPU-minutes."]}}